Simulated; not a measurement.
{"formula": "Na2BaSiS4", "space_group": "I-42m", "property": "refractive index and optical absorption", "method": {"name": "r²SCAN+rVV10 by independent particles, moved to HSE06's gap, without excitons, local fields, phonons or spin–orbit coupling", "program": "dft", "known_error": "In our tests on 54 crystals with direct gaps over 1.2 eV, it missed the refractive index measured below the gap by 3% on average, while Abbe numbers were about a quarter too high, and absorption near the edge was often only half the measured."}, "notes": ["The onsets share the error of HSE06's gap. In our tests on 150 semiconductors to which it gave 1 to 4 eV, HSE06 missed the measured gap by 0.3 eV on average, and was up to about 1 eV too narrow in ionic ones.", "Coordinates of k are in the reciprocal axes of the conventional cell.", "The remaining notes are on the crystal's structure and ground state.", "The gap in r²SCAN+rVV10 is typically 20 to 30% too narrow, by our tests."], "structure": {"cell": {"a": 7.031, "c": 7.829}, "sites": [["Na", "4d", 0, 0.5, 0.25], ["Ba", "2a", 0, 0, 0], ["Si", "2b", 0, 0, 0.5], ["S", "8i", 0.1787, 0.1787, 0.3486]], "relaxed_in": "r²SCAN+rVV10", "starting_structure": "a calculated one, made by putting other elements into a structure from the Materials Project or the Crystallography Open Database and relaxing it with the learned potential PET-OMat"}, "values": {"refractive_index_at_long_wavelengths": 2.03, "electronic_permittivity": 4.12, "refractive_index_at_589_nm": 2.09, "refractive_index_at_589_nm_by_polarisation": {"across c": 2.08, "along c": 2.11}, "birefringence_at_long_wavelengths": 0.023, "birefringence_at_589_nm": 0.026, "abbe_number": 23, "onset_of_direct_absorption_at_1_per_μm_eV": 4.81, "onset_above_band_gap_eV": 0.83, "onset_of_direct_absorption_at_10_per_μm_eV": 4.95, "direct_absorption_at_589_nm_per_μm": 0, "efficiency_of_an_ideal_solar_cell_0.5_μm_thick_by_direct_absorption_percent": 0.0}, "ground_state": {"method": "r²SCAN+rVV10", "program": "dft", "energy_above_hull_meV_per_atom": 14, "magnetic_order": "none"}, "notes_on_the_results": {"notes": ["Every transition is moved up by 0.68 eV, which makes the least direct gap 3.98 eV, as in HSE06. That is also its band gap.", "The transition across r²SCAN+rVV10's least direct gap, at the zone-boundary point k = (0, 0, 1), is forbidden or nearly so: its Kane energy 2|p|²/m is under 0.01 eV. The first transition at that point whose mean Kane energy is 1 eV or more lies 1.65 eV higher.", "Direct absorption that is under 1 per μm, but can still matter in a thick piece, begins at the least direct gap of 3.98 eV.", "The polarisations' onsets lie close together: their spread, from where one reaches 1 per μm to where all do, is 0.07 eV.", "Up to 11 eV, the mean ε₂, smoothed by 0.1 eV, has peaks of 7.3 at 6.2 eV, 7.0 at 6.9 eV and 7.2 at 8.0 eV."]}, "run_times": {"this_property": ["HSE06 single point with band energies (8 atoms, 3×3×3 k-mesh, bands at 5 k-points): 7 s on 16 vCPUs (AMD EPYC).", "r²SCAN+rVV10 single point with independent-particle optics (8 atoms, 5×5×5 k-mesh, 70 bands, k·p interpolation between the k-points): 46 s on 4 vCPUs (Intel Xeon).", "r²SCAN+rVV10 single point with independent-particle optics (8 atoms, 5×5×5 k-mesh, 1 k-point for the optics, 22 empty bands): 37 s on 4 vCPUs (Intel Xeon).", "Together these used 7.4 vCPU-minutes."]}}